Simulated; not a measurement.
{"formula": "Sc8Fe2In", "space_group": "Imm2", "property": "relaxed structure and formation energy", "method": {"name": "r²SCAN", "program": "dft", "known_error": "On magnetic metals in our tests, it missed measured formation enthalpies by 0.08 eV per atom and volumes by 2% on average. Its competing phases and elements may have used any of our builds. Put on one zero, their energies agreed within 0.13 meV per atom in nine of ten, but about one magnetic run in fifty ended in another state."}, "notes": ["A learned potential took the relaxation's first steps, and DFT finished it. No distortion of lower symmetry was looked for, except any that an order of spins or orbitals brings, so the crystal may be unstable against one.", "The hull is built from a list of measured and predicted phases of these elements, in the same method. Most of those were relaxed by a learned potential and then loosely by DFT, which in a few left the potential's cell as it was.", "In our tests the cohesive energies of 22 transition metals missed by 0.4 eV per atom on average, and a compound carries its elements' errors in proportion.", "The states at the Fermi level are averaged over about 0.1 eV.", "A label such as Sc1 counts that element's sites, in the structure's order.", "The formation energy is relative to hcp Sc (ferromagnetic in r²SCAN, unlike the real metal; the moments lower that metal by about 40 meV per Sc atom), ferromagnetic bcc Fe and tetragonal In.", "Our list of phases has no other structure of this formula, so none was compared.", "r²SCAN puts the magnetic metals Cr, Fe and Co too low in energy beside many of their compounds, so one that has been made can seem unstable, most of all where that element is among its competing phases. In our tests, the formation energies of CoSb, Co₂P, Zr₂Co, HfCo₂, FeGe, FeSi and Cr₃Si lay about 0.1 to 0.2 eV per atom above measured ones, but those of Pt's alloys with Cr or Fe (CrPt₃, FePt, FePt₃ and Fe₃Pt) lay about as far below.", "r²SCAN can give a metal moments that are too large, or that the real one lacks, and can choose the wrong order."], "caution": "Some of these results are doubtful; see the notes after them.", "values": {"formation_energy_eV_per_atom": -0.074, "energy_above_hull_meV_per_atom": 109, "cohesive_energy_eV_per_atom": 4.07, "band_gap_eV": 0.0, "states_at_fermi_level_per_eV_per_atom": 0.79, "unenhanced_sommerfeld_coefficient_mJ_per_K2_per_mol_of_atoms": 1.87, "density_g_per_cm3": 4.17, "volume_Å3_per_atom": 21.21, "magnetic_order": "antiferromagnetic", "kind_of_order_is_decided_in_this_method": true, "net_moment_μB_per_formula_unit": 0.0, "dimensions_of_bonding": 3, "is_polar": true, "nearest_neighbours_Å": {"Sc–Fe": 2.55, "Sc–In": 2.86}, "neighbours": {"Sc1": "1 In at 2.86 Å, 10 Sc at 2.98 to 3.55 Å and 4 Fe at 3.48 Å", "Sc2": "2 Fe at 2.70 Å (128° apart), 8 Sc (2 at 2.98, 2 at 3.30 and 4 at 3.55 Å) and 2 In at 3.12 Å", "Sc3": "3 Fe (1 at 2.84 and 2 at 2.99 Å), 1 In at 2.89 Å and 10 Sc at 3.03 to 3.55 Å", "Sc4": "3 Fe (1 at 2.71 and 2 at 2.83 Å) and 8 Sc at 3.03 to 3.53 Å", "Sc5": "1 Fe at 2.55 Å, 10 Sc at 3.05 to 3.55 Å and 2 In at 3.10 Å", "Fe": "10 Sc (8 at 2.55 to 2.99 and 2 at 3.48 Å)", "In": "9 Sc at 2.86 to 3.12 Å"}, "lowest_mixture_of_other_formulas": [{"formula": "Sc3In", "space_group": "P6_3/mmc", "share_of_atoms": 0.364, "formation_energy_eV_per_atom": -0.382, "structure_is_from": "the Materials Project"}, {"formula": "Sc", "share_of_atoms": 0.364}, {"formula": "ScFe2", "space_group": "Fd-3m", "share_of_atoms": 0.273, "formation_energy_eV_per_atom": -0.164, "structure_is_from": "the Materials Project"}], "energy_above_that_mixture_meV_per_atom": 109}, "structure": {"cell": {"a": 4.903, "b": 14.682, "c": 6.481}, "sites": [["Sc", "2a", 0, 0, 0], ["Sc", "2b", 0, 0.5, 0.2392], ["Sc", "4d", 0, 0.1716, 0.6587], ["Sc", "4d", 0, 0.208, 0.1208], ["Sc", "4d", 0, 0.3863, 0.8001], ["Fe", "4d", 0, 0.3348, 0.4236], ["In", "2a", 0, 0, 0.4418]], "relaxed_in": "r²SCAN", "before_relaxation": {"source": "a calculated one from the Alexandria database", "space_group": "Imm2", "cell": {"a": 4.93, "b": 14.583, "c": 6.338}, "sites": [["Sc", "2a", 0, 0, 0], ["Sc", "2b", 0, 0.5, 0.2459], ["Sc", "4d", 0, 0.1734, 0.6564], ["Sc", "4d", 0, 0.2104, 0.1218], ["Sc", "4d", 0, 0.3875, 0.7857], ["Fe", "4d", 0, 0.331, 0.4233], ["In", "2a", 0, 0, 0.4466]]}}, "notes_on_the_results": {"notes": ["In its magnetic order, a distortion shifts atoms by up to 0.08 Å, which is averaged out in the structure that is given."]}, "run_times": {"relaxation_and_ground_state": ["The learned potential PET-OMat, first guess at the structure, which DFT may not use (11 atoms): 9 s on 4 vCPUs (AMD EPYC).", "r²SCAN single point, 2 runs (11 atoms): 20 s (200 k-points, light settings) and 33 s (48 k-points, spin-polarised) on 4 vCPUs (AMD EPYC).", "r²SCAN single point, 20 runs (spin-polarised): from 15 s (11 atoms, 200 k-points, light settings) to 2.0 min (22 atoms, 192 k-points) on 16 vCPUs (AMD EPYC), summing to 15 min.", "r²SCAN relaxation, 3 runs (spin-polarised): from 41 s (11 atoms, 200 k-points, 6 steps) to 2.6 min (22 atoms, 96 k-points, 6 steps) on 16 vCPUs (AMD EPYC), summing to 4.2 min.", "r²SCAN single point, 2 runs (11 atoms, spin-polarised, light settings): 39 s (200 k-points) and 54 s (240 k-points) on 16 vCPUs (AMD EPYC).", "r²SCAN single point with band energies (22 atoms, 192 k-points, bands at 150 k-points, spin-polarised): 3.8 min on 16 vCPUs (AMD EPYC).", "Together these used 6.6 vCPU-hours."]}}